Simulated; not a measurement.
{"formula": "Ni2CoS3", "space_group": "P3m1", "property": "orbital make-up of the electronic states", "method": {"name": "r²SCAN, with Löwdin's projections of the states", "program": "our DFT code", "known_error": "In our tests on 61 crystals, our DFT code and VASP agreed within 0.05 eV on a centre and 1 point on a share nine times in ten, but another choice of orbitals often changes a share by 10 to 60% of itself, and typically moves a centre by 0.1 eV, or by 0.3 for an early metal's d and 0.7 for a metal's p."}, "notes": ["Our DFT code projects the states on free atoms' orbitals, made orthogonal by Löwdin's method, and our own script averages over energy, so counts and shares are approximate.", "A shell's centre is the mean energy of the middle 80% of its filled states, over all its element's atoms, and its marks are the means around their 10% and 90% points. Its count includes its share of the bonds, so a formally empty shell has one too.", "Energies are from the Fermi level, and states are counted down to −12 eV, or −17 for S 3p. A shell may have gaps between its marks, so its centre is a mean and needn't be a level. Weight in a distant band can pull a mark far out, and the centre too.", "Densities of states are of both spins, and are converged to about 5%, except beside narrow peaks and in dips. Those at the Fermi level are averaged over about 0.1 eV, so beside a steep edge they take in its tail.", "The rest of the states lies in shells that aren't named, such as most elements' outer s, or in no orbital, as between the atoms. Most metals' empty p shells aren't projected on, so their neighbours' counts and shares take in part of that weight.", "The remaining notes are on the crystal's structure and ground state.", "Without a U, r²SCAN can turn an insulating sulfide or selenide with moments into a metal, as r²SCAN did GaV₄S₈ in our tests, though most such metals had no gap in HSE06 either.", "r²SCAN can give a metal moments that are too large, or that the real one lacks, and can choose the wrong order."], "caution": "The crystal's structure or ground state is in some doubt; see the notes after the results.", "structure": {"cell": {"a": 3.66, "c": 8.49}, "sites": [["Ni", "1a", 0, 0, 0], ["Ni", "1b", "1/3", "2/3", 0.3279], ["Co", "1c", "2/3", "1/3", 0.682], ["S", "1a", 0, 0, 0.2578], ["S", "1b", "1/3", "2/3", 0.5869], ["S", "1c", "2/3", "1/3", 0.9395]], "relaxed_in": "r²SCAN", "starting_structure": "a calculated one from the Alexandria database"}, "values": {"filled_shells": {"Ni 3d": {"electrons_per_atom": 8.6, "centre_eV": -2.36, "lower_mark_eV": -4.8, "upper_mark_eV": -0.8}, "Co 3d": {"electrons_per_atom": 7.5, "centre_eV": -2.7, "lower_mark_eV": -5.1, "upper_mark_eV": -0.9}, "S 3p": {"electrons_per_atom": 4.7, "centre_eV": -4.46, "lower_mark_eV": -6.1, "upper_mark_eV": -1.1}}, "states_at_the_fermi_level_per_eV_per_atom": 0.47, "mean_states_per_eV_per_atom_in_ranges_from_the_fermi_level": {"−1.5 to 0 eV": 0.98, "−0.3 to 0 eV": 0.55, "0 to 0.3 eV": 0.56, "0 to 1.5 eV": 0.63}, "shares_at_the_fermi_level_percent": {"Ni 3d": 51, "S 3p": 37, "Co 3d": 7, "the rest": 5}, "states_at_the_fermi_level_per_eV_per_atom_of_its_element": {"Ni 3d": 0.72, "Co 3d": 0.2, "S 3p": 0.35}}, "ground_state": {"method": "r²SCAN", "program": "our DFT code", "energy_above_hull_meV_per_atom": 61, "magnetic_order": "antiferromagnetic"}, "notes_on_the_results": {"notes": ["Within 1.5 eV of the Fermi level the density of states, per eV and atom and averaged over about 0.1 eV, is highest (1.41) at −1.45 eV. It stays above half of that from −2.98 to −0.43 eV, which reaches beyond those 1.5 eV. Within 1.5 eV of the Fermi level it is lowest (0.46) at +0.10 eV.", "The remaining notes are on the crystal's structure and ground state.", "Against the structure on which the magnetic orders were first compared, the lowest one's relaxation strains the crystal by up to 3.0% and shifts atoms by up to 0.07 Å."]}, "run_times": {"this_property": ["Our DFT code, r²SCAN single point with density of states (12 atoms, 363 k-points, 1,764-point k-mesh for the density of states, spin-polarised): 87 s on 16 vCPUs (AMD EPYC)."]}}